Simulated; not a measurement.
{"formula": "LiAc2USe6", "space_group": "R3", "property": "electric field gradients and quadrupole couplings", "method": {"name": "r²SCAN+rVV10", "program": "dft", "known_error": "In our tests on 74 crystals, none a known magnet or with a U, 83 quadrupole couplings lay typically 10% from the measured ones, but small ones can be far off, and in four salts with nearly degenerate d orbitals Fe's Mössbauer splittings were mostly 1.6 to 3 times too large."}, "notes": ["The gradients are for atoms at rest. Vzz is the tensor's principal value of largest size. A coupling is the size of eQVzz/h, for the isotope's tabulated quadrupole moment Q (Stone, IAEA, INDC(NDS)-0833, 2021). A site's number counts its element's sites in the structure's order.", "Spin–orbit coupling is left out, which can move the gradients at and beside U. In our tests it moved some heavy elements' by next to nothing, and Bi's in Bi₂Se₃ by over half.", "We haven't compared a gradient at Ac1 and Ac2 with measurement, so the known error doesn't cover it.", "The gradients are those of the magnetic state, whose order, uneven filling of the orbitals or slight distortion can give a site a gradient or an asymmetry that the structure's symmetry forbids. Where it makes a site's atoms differ, the largest is given. An NQR line leaves out the hyperfine field of that order, which would split it.", "The remaining notes are on the crystal's structure and ground state.", "A partly filled 5f shell has several states in r²SCAN, and a calculation can end in one that is up to 0.1 eV per atom above the lowest, with another gap and another ranking of the magnetic orders.", "The ground state's moments on uranium are the spins alone, without the orbital moments that spin–orbit coupling brings. The real moments on uranium, and their order, may be quite different, or they may vanish.", "r²SCAN puts the filled 5f levels of uranium too high and the empty ones too low, so the real gap may be much wider than r²SCAN's.", "With spin–orbit coupling a gap in r²SCAN+rVV10 is usually too narrow, so it needn't be nearer the real one than the gap without.", "r²SCAN+rVV10 can choose the wrong magnetic order, or give one to a crystal that really has none."], "caution": "Some of these results are doubtful; see the notes after them.", "structure": {"cell": {"a": 7.472, "c": 17.414}, "sites": [["Li", "3a", 0, 0, 0], ["Ac", "3a", 0, 0, 0.226], ["Ac", "3a", 0, 0, 0.7395], ["U", "3a", 0, 0, 0.5046], ["Se", "9b", 0.0095, 0.4137, 0.756], ["Se", "9b", 0.0094, 0.6005, 0.2618]], "relaxed_in": "r²SCAN+rVV10", "starting_structure": "a calculated one from the Alexandria database"}, "values": {"sites": {"Li": {"Vzz_1e21_V_per_m2": 0.026, "asymmetry": 0.0, "Vzz_axis": "along c", "isotope": "7Li", "quadrupole_coupling_size_MHz": 0.025, "highest_NQR_line_MHz": 0.013}, "Ac1": {"Vzz_1e21_V_per_m2": 18.6, "asymmetry": 0.0}, "Ac2": {"Vzz_1e21_V_per_m2": 20.3, "asymmetry": 0.0}, "U": {"Vzz_1e21_V_per_m2": null}, "Se1": {"Vzz_1e21_V_per_m2": 4.17, "asymmetry": 0.82}, "Se2": {"Vzz_1e21_V_per_m2": 6.72, "asymmetry": 0.37}}}, "ground_state": {"method": "r²SCAN+rVV10", "program": "dft", "energy_above_hull_meV_per_atom": 94, "magnetic_order": "antiferromagnetic"}, "notes_on_the_results": {"notes": ["In 10²¹ V/m², Vzz comes out as +11.4 (asymmetry 0.00) at U. That isn't given as a value, since the f shell may be partly filled, and this calculation can't be relied on for which of its orbitals are filled.", "Where the asymmetry is near 1, Vzz's sign and axis say little.", "The remaining notes are on the crystal's structure and ground state.", "The ground state's band edges weren't searched for again with spin–orbit coupling, so its gap with that may be too wide."]}, "run_times": {"this_property": ["r²SCAN+rVV10 single point with electric field gradients (20 atoms, 81 k-points, spin-polarised): 2.1 min on 16 vCPUs (Intel Xeon)."]}}